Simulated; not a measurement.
{"formula": "BaCuCo2Cl8", "space_group": "P-1", "property": "Bader charges", "method": {"name": "r²SCAN+U+rVV10 (U = 2.3 eV on Co), with Bader's analysis of the density", "program": "our DFT code", "known_error": "In our tests on over 100 crystals, our DFT code's and VASP's mean charges of an element differed by 0.01 e in the median, and by about 0.3 e at most, in perchlorates, where our DFT code's match a calculation with all the electrons."}, "notes": ["Sites are numbered by element in the order of the structure's list, and are given only where an element's atoms differ by 0.05 e or more.", "A Bader charge is not an oxidation state: in a salt it's usually smaller, and in an alloy it also counts how the atoms share the space.", "Our own script averages the atoms' charges, and gives any maximum of the density on a bond between two like atoms of a non-metal or metalloid to those atoms.", "The remaining notes are on the crystal's structure and ground state.", "r²SCAN binds monovalent Cu in halides too weakly against divalent Cu and the metal, by 0.3 to 0.5 eV for each Cu atom in our tests against measurement. So it makes the real CuCl, CuBr and CuI unstable, and halides with less Cu too stable.", "r²SCAN+U+rVV10 can choose the wrong magnetic order, or give one to a crystal that really has none."], "caution": "The crystal's structure or ground state is in some doubt; see the notes after the results.", "structure": {"cell": {"a": 6.028, "b": 6.101, "c": 8.591, "alpha": 92.84, "beta": 92.54, "gamma": 116.69}, "sites": [["Ba", "1a", 0, 0, 0], ["Cu", "1b", 0, 0, 0.5], ["Co", "2i", 0.3437, 0.679, 0.2702], ["Cl", "2i", 0.0179, 0.308, 0.6746], ["Cl", "2i", 0.3, 0.9699, 0.6589], ["Cl", "2i", 0.3242, 0.3131, 0.3168], ["Cl", "2i", 0.3292, 0.6823, 0.0067]], "relaxed_in": "r²SCAN+U+rVV10 (U = 2.3 eV on Co)", "starting_structure": "a calculated one from the Alexandria database"}, "values": {"mean_charges_e": {"Ba": 1.67, "Cu": 1.02, "Co": 1.22, "Cl": -0.64}, "charges_of_unlike_sites_e": {"Cl1": -0.6, "Cl2": -0.59, "Cl3": -0.67, "Cl4": -0.7}, "mean_basin_volumes_Å3": {"Ba": 27.9, "Cu": 10.4, "Co": 12.5, "Cl": 27.2}}, "ground_state": {"method": "r²SCAN+U+rVV10", "program": "our DFT code", "energy_above_hull_meV_per_atom": 71, "magnetic_order": "ferrimagnetic", "kind_of_order_is_decided_in_this_method": false}, "notes_on_the_results": {"notes": ["The remaining notes are on the crystal's structure and ground state.", "The crystal's relaxation began in space group P-3 with 12 atoms in the primitive cell, and didn't keep that symmetry.", "The magnetic order is undecided, since the lowest states are too close to rank with confidence.", "The gap depends on the order: in r²SCAN+U+rVV10 and on the same k-points, another state, with opposed spins and no net moment, has a gap that is 0.12 eV wider.", "The crystal has moments on Cu, which has no U, and in our tests on such compounds the gap in r²SCAN+U+rVV10 was typically a third of HSE06's."]}, "run_times": {"this_property": ["Our DFT code, r²SCAN+U+rVV10 single point with Bader charges (24 atoms, 72 k-points, spin-polarised): 2.7 min on 16 vCPUs (Intel Xeon)."]}}